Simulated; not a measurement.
{"material": "amorphous CaSiO₃ on 4H-SiC", "family": "amorphous insulators on GaN and silicon carbide", "design": {"channel": "4H-SiC", "host": "Si", "guest": "Ca", "share": 0.5, "nitrogen": 0}, "what": "one periodic stack of amorphous CaSiO₃ and 4H-SiC(0001), with two interfaces", "formula": "Ca21C120H24O75Si141", "method": "Quenched from the melt with the learned potential PET-MAD, and partly relaxed in r²SCAN with the channel's inner planes held. The barriers use this stack's line-up, HSE06 edges for the channel, and dielectric-dependent PBE0 edges for the vibrating glass. The channel is two mirrored halves, whose backs are capped with hydrogen and face each other across a gap.", "check_against_measurements": {"summary": "Barriers for holes were compared with 18 photoemission values from three groups, mostly of simple oxides on GaN. A change of insulator within one group's values was 0.63 eV off, against 1.03 eV for predicting no change, but among the metal oxides alone it was hardly better than predicting no change. Barriers for electrons failed the same check (1.6 eV off, no better than no change), and oxynitrides, the interface's own dipole and the other properties are unchecked.", "properties": {"barrier for holes": {"bar": "missed, with an error in a change of 0.63 eV, where 0.5 was allowed and predicting no change gives 1.03", "least_change_taken_as_resolved": "0.65 eV"}}, "failed": {"barrier for electrons": "an error in a change of 1.63 eV, against a bar of 0.50 and 1.60 for predicting no change"}}, "known_limit": "Against 12 measured cases on GaN and SiC, ten of this method's conduction edges were within about 0.8 eV, as often high as low. MgO's was about 3 eV too low, and that of an oxide of Al and Ti 1.5 eV too high. So a change in the barrier for electrons between insulators was no better than predicting none.", "caveats": ["By our own rule, a cell is partly crystallised if its cations' strongest Bragg peak is over half a perfect crystal's. Glassy ones have 0.15 to 0.4 of it, and some lie between.", "The hybrid's gaps of these glasses can miss those of real films by about 2 eV either way. Silica's is 9.9 eV against a measured 8.9 (Afanas'ev and Stesmans, 2000), and MgO's barriers on GaN are 2.3 eV for holes and 0.1 for electrons, against a measured 1.2 and 2.8 (Supardan and colleagues, 2019)."], "against_photoemission": "This very pair wasn't compared. In the check's SiO₂ on 4H-SiC, the insulator's conduction edge over the channel's valence edge is 0.13 eV above one group's measured value, and the barrier for holes is 0.88 eV above one group's measured value. This design may miss by another amount.", "quench_ps": 13.8, "partly_crystallised": false, "strongest_bragg_peak_of_the_cations": 0.203, "barriers_ev": {"electrons": 1.567, "holes": 2.642}, "r2scan_gap_at_one_k_point_ev": 1.902, "largest_force_left_ev_angstrom": 0.041, "structure_from_learned_potential": {"lattice_angstrom": [[9.228, 5.328, 0.0], [-9.228, 5.328, 0.0], [0.0, 0.0, 47.14]], "sites_fractional": [["Si", 0.0026, 0.5034, 0.5807], ["Si", 0.1683, 0.8359, 0.5814], ["Si", 0.0021, 0.004, 0.5802], ["Si", 0.1649, 0.3331, 0.5822], ["Si", 0.3363, 0.6685, 0.5846], ["Si", 0.3346, 0.1727, 0.5821], ["Si", 0.5039, 0.5061, 0.5831], ["Si", 0.6752, 0.8403, 0.582], ["Si", 0.5046, 0.0024, 0.5827], ["Si", 0.6645, 0.3306, 0.5826], ["Si", 0.8345, 0.6679, 0.5822], ["Si", 0.8347, 0.1673, 0.5784], ["C", 0.1701, 0.6699, 0.5686], ["C", 0.3356, 0.0027, 0.5695], ["C", 0.1678, 0.1701, 0.5676], ["C", 0.3327, 0.5004, 0.5698], ["C", 0.5018, 0.8346, 0.5695], ["C", 0.5028, 0.3374, 0.5687], ["C", 0.6706, 0.6696, 0.5685], ["C", 0.8378, 0.0034, 0.5662], ["C", 0.6673, 0.1678, 0.5678], ["C", 0.8326, 0.4996, 0.5691], ["C", 0.001, 0.8353, 0.5686], ["C", 0.0026, 0.3378, 0.5677], ["Si", 0.168, 0.6675, 0.5283], ["Si", 0.3337, 0.0001, 0.5286], ["Si", 0.167, 0.1679, 0.5279], ["Si", 0.333, 0.4999, 0.5289], ["Si", 0.4998, 0.8332, 0.5289], ["Si", 0.5006, 0.3344, 0.5285], ["Si", 0.6674, 0.6669, 0.5284], ["Si", 0.8338, 1.0, 0.5272], ["Si", 0.6661, 0.1666, 0.5278], ["Si", 0.8324, 0.4996, 0.5283], ["Si", 0.9997, 0.8336, 0.5281], ["Si", 0.0011, 0.3346, 0.5276], ["C", 0.1667, 0.5, 0.5147], ["C", 0.3333, 0.8333, 0.5147], ["C", 0.1667, 1.0, 0.5147], ["C", 0.3333, 0.3333, 0.5147], ["C", 0.5, 0.6667, 0.5147], ["C", 0.5, 0.1667, 0.5147], ["C", 0.6667, 0.5, 0.5147], ["C", 0.8333, 0.8333, 0.5147], ["C", 0.6667, 1.0, 0.5147], ["C", 0.8333, 0.3333, 0.5147], ["C", 0.0, 0.6667, 0.5147], ["C", 0.0, 0.1667, 0.5147], ["Si", 0.1667, 0.5, 0.4745], ["Si", 0.3333, 0.8333, 0.4745], ["Si", 0.1667, 1.0, 0.4745], ["Si", 0.3333, 0.3333, 0.4745], ["Si", 0.5, 0.6667, 0.4745], ["Si", 0.5, 0.1667, 0.4745], ["Si", 0.6667, 0.5, 0.4745], ["Si", 0.8333, 0.8333, 0.4745], ["Si", 0.6667, 1.0, 0.4745], ["Si", 0.8333, 0.3333, 0.4745], ["Si", 0.0, 0.6667, 0.4745], ["Si", 0.0, 0.1667, 0.4745], ["C", 0.1667, 0.6667, 0.4611], ["C", 0.3333, 0.0, 0.4611], ["C", 0.1667, 0.1667, 0.4611], ["C", 0.3333, 0.5, 0.4611], ["C", 0.5, 0.8333, 0.4611], ["C", 0.5, 0.3333, 0.4611], ["C", 0.6667, 0.6667, 0.4611], ["C", 0.8333, 0.0, 0.4611], ["C", 0.6667, 0.1667, 0.4611], ["C", 0.8333, 0.5, 0.4611], ["C", 0.0, 0.8333, 0.4611], ["C", 0.0, 0.3333, 0.4611], ["Si", 0.1667, 0.6667, 0.4211], ["Si", 0.3333, 0.0, 0.4211], ["Si", 0.1667, 0.1667, 0.4211], ["Si", 0.3333, 0.5, 0.4211], ["Si", 0.5, 0.8333, 0.4211], ["Si", 0.5, 0.3333, 0.4211], ["Si", 0.6667, 0.6667, 0.4211], ["Si", 0.8333, 0.0, 0.4211], ["Si", 0.6667, 0.1667, 0.4211], ["Si", 0.8333, 0.5, 0.4211], ["Si", 0.0, 0.8333, 0.4211], ["Si", 0.0, 0.3333, 0.4211], ["C", 1.0, 0.5, 0.4079], ["C", 0.1667, 0.8333, 0.4079], ["C", 0.0, 0.0, 0.4079], ["C", 0.1667, 0.3333, 0.4079], ["C", 0.3333, 0.6667, 0.4079], ["C", 0.3333, 0.1667, 0.4079], ["C", 0.5, 0.5, 0.4079], ["C", 0.6667, 0.8333, 0.4079], ["C", 0.5, 1.0, 0.4079], ["C", 0.6667, 0.3333, 0.4079], ["C", 0.8333, 0.6667, 0.4079], ["C", 0.8333, 0.1667, 0.4079], ["Si", 1.0, 0.5, 0.3677], ["Si", 0.1667, 0.8333, 0.3677], ["Si", 0.0, 0.0, 0.3677], ["Si", 0.1667, 0.3333, 0.3677], ["Si", 0.3333, 0.6667, 0.3677], ["Si", 0.3333, 0.1667, 0.3677], ["Si", 0.5, 0.5, 0.3677], ["Si", 0.6667, 0.8333, 0.3677], ["Si", 0.5, 1.0, 0.3677], ["Si", 0.6667, 0.3333, 0.3677], ["Si", 0.8333, 0.6667, 0.3677], ["Si", 0.8333, 0.1667, 0.3677], ["C", 0.1667, 0.6667, 0.3543], ["C", 0.3333, 0.0, 0.3543], ["C", 0.1667, 0.1667, 0.3543], ["C", 0.3333, 0.5, 0.3543], ["C", 0.5, 0.8333, 0.3543], ["C", 0.5, 0.3333, 0.3543], ["C", 0.6667, 0.6667, 0.3543], ["C", 0.8333, 0.0, 0.3543], ["C", 0.6667, 0.1667, 0.3543], ["C", 0.8333, 0.5, 0.3543], ["C", 0.0, 0.8333, 0.3543], ["C", 0.0, 0.3333, 0.3543], ["H", 0.1667, 0.6667, 0.3316], ["H", 0.3333, 0.0, 0.3316], ["H", 0.1667, 0.1667, 0.3316], ["H", 0.3333, 0.5, 0.3316], ["H", 0.5, 0.8333, 0.3316], ["H", 0.5, 0.3333, 0.3316], ["H", 0.6667, 0.6667, 0.3316], ["H", 0.8333, 0.0, 0.3316], ["H", 0.6667, 0.1667, 0.3316], ["H", 0.8333, 0.5, 0.3316], ["H", 0.0, 0.8333, 0.3316], ["H", 0.0, 0.3333, 0.3316], ["Si", 0.996, 0.4993, 0.9985], ["Si", 0.1661, 0.8379, 0.0013], ["Si", 0.001, 0.0039, 0.0011], ["Si", 0.1695, 0.3375, 0.9981], ["Si", 0.3339, 0.6676, 0.9985], ["Si", 0.3321, 0.1677, 0.0012], ["Si", 0.4997, 0.5035, 0.0024], ["Si", 0.6661, 0.8359, 0.0022], ["Si", 0.4978, 0.0002, 0.9983], ["Si", 0.6703, 0.3392, 0.9988], ["Si", 0.8312, 0.6712, 0.0019], ["Si", 0.8347, 0.1676, 0.9995], ["C", 0.1648, 0.6677, 0.0115], ["C", 0.3339, 0.0019, 0.0138], ["C", 0.1667, 0.1702, 0.0137], ["C", 0.3328, 0.5022, 0.0135], ["C", 0.4985, 0.8353, 0.0131], ["C", 0.501, 0.3348, 0.0123], ["C", 0.6657, 0.6689, 0.0154], ["C", 0.8343, 0.0017, 0.0137], ["C", 0.666, 0.1692, 0.0119], ["C", 0.8338, 0.5039, 0.0132], ["C", 0.9994, 0.836, 0.014], ["C", 0.0014, 0.3364, 0.0124], ["Si", 0.1662, 0.6664, 0.0528], ["Si", 0.3338, 0.0002, 0.0536], ["Si", 0.1664, 0.1676, 0.0535], ["Si", 0.3328, 0.5004, 0.0534], ["Si", 0.4994, 0.8336, 0.0532], ["Si", 0.5003, 0.3331, 0.0533], ["Si", 0.6663, 0.6671, 0.0546], ["Si", 0.8337, 0.0006, 0.0537], ["Si", 0.6664, 0.1671, 0.0526], ["Si", 0.8336, 0.5002, 0.0534], ["Si", 0.9999, 0.8339, 0.054], ["Si", 0.0005, 0.3342, 0.0528], ["C", 0.1667, 0.5, 0.0667], ["C", 0.3333, 0.8333, 0.0667], ["C", 0.1667, 1.0, 0.0667], ["C", 0.3333, 0.3333, 0.0667], ["C", 0.5, 0.6667, 0.0667], ["C", 0.5, 0.1667, 0.0667], ["C", 0.6667, 0.5, 0.0667], ["C", 0.8333, 0.8333, 0.0667], ["C", 0.6667, 1.0, 0.0667], ["C", 0.8333, 0.3333, 0.0667], ["C", 0.0, 0.6667, 0.0667], ["C", 0.0, 0.1667, 0.0667], ["Si", 0.1667, 0.5, 0.1068], ["Si", 0.3333, 0.8333, 0.1068], ["Si", 0.1667, 1.0, 0.1068], ["Si", 0.3333, 0.3333, 0.1068], ["Si", 0.5, 0.6667, 0.1068], ["Si", 0.5, 0.1667, 0.1068], ["Si", 0.6667, 0.5, 0.1068], ["Si", 0.8333, 0.8333, 0.1068], ["Si", 0.6667, 1.0, 0.1068], ["Si", 0.8333, 0.3333, 0.1068], ["Si", 0.0, 0.6667, 0.1068], ["Si", 0.0, 0.1667, 0.1068], ["C", 0.1667, 0.6667, 0.1202], ["C", 0.3333, 0.0, 0.1202], ["C", 0.1667, 0.1667, 0.1202], ["C", 0.3333, 0.5, 0.1202], ["C", 0.5, 0.8333, 0.1202], ["C", 0.5, 0.3333, 0.1202], ["C", 0.6667, 0.6667, 0.1202], ["C", 0.8333, 0.0, 0.1202], ["C", 0.6667, 0.1667, 0.1202], ["C", 0.8333, 0.5, 0.1202], ["C", 0.0, 0.8333, 0.1202], ["C", 0.0, 0.3333, 0.1202], ["Si", 0.1667, 0.6667, 0.1602], ["Si", 0.3333, 0.0, 0.1602], ["Si", 0.1667, 0.1667, 0.1602], ["Si", 0.3333, 0.5, 0.1602], ["Si", 0.5, 0.8333, 0.1602], ["Si", 0.5, 0.3333, 0.1602], ["Si", 0.6667, 0.6667, 0.1602], ["Si", 0.8333, 0.0, 0.1602], ["Si", 0.6667, 0.1667, 0.1602], ["Si", 0.8333, 0.5, 0.1602], ["Si", 0.0, 0.8333, 0.1602], ["Si", 0.0, 0.3333, 0.1602], ["C", 1.0, 0.5, 0.1735], ["C", 0.1667, 0.8333, 0.1735], ["C", 0.0, 0.0, 0.1735], ["C", 0.1667, 0.3333, 0.1735], ["C", 0.3333, 0.6667, 0.1735], ["C", 0.3333, 0.1667, 0.1735], ["C", 0.5, 0.5, 0.1735], ["C", 0.6667, 0.8333, 0.1735], ["C", 0.5, 1.0, 0.1735], ["C", 0.6667, 0.3333, 0.1735], ["C", 0.8333, 0.6667, 0.1735], ["C", 0.8333, 0.1667, 0.1735], ["Si", 1.0, 0.5, 0.2137], ["Si", 0.1667, 0.8333, 0.2137], ["Si", 0.0, 0.0, 0.2137], ["Si", 0.1667, 0.3333, 0.2137], ["Si", 0.3333, 0.6667, 0.2137], ["Si", 0.3333, 0.1667, 0.2137], ["Si", 0.5, 0.5, 0.2137], ["Si", 0.6667, 0.8333, 0.2137], ["Si", 0.5, 1.0, 0.2137], ["Si", 0.6667, 0.3333, 0.2137], ["Si", 0.8333, 0.6667, 0.2137], ["Si", 0.8333, 0.1667, 0.2137], ["C", 0.1667, 0.6667, 0.227], ["C", 0.3333, 0.0, 0.227], ["C", 0.1667, 0.1667, 0.227], ["C", 0.3333, 0.5, 0.227], ["C", 0.5, 0.8333, 0.227], ["C", 0.5, 0.3333, 0.227], ["C", 0.6667, 0.6667, 0.227], ["C", 0.8333, 0.0, 0.227], ["C", 0.6667, 0.1667, 0.227], ["C", 0.8333, 0.5, 0.227], ["C", 0.0, 0.8333, 0.227], ["C", 0.0, 0.3333, 0.227], ["H", 0.1667, 0.6667, 0.2497], ["H", 0.3333, 0.0, 0.2497], ["H", 0.1667, 0.1667, 0.2497], ["H", 0.3333, 0.5, 0.2497], ["H", 0.5, 0.8333, 0.2497], ["H", 0.5, 0.3333, 0.2497], ["H", 0.6667, 0.6667, 0.2497], ["H", 0.8333, 0.0, 0.2497], ["H", 0.6667, 0.1667, 0.2497], ["H", 0.8333, 0.5, 0.2497], ["H", 0.0, 0.8333, 0.2497], ["H", 0.0, 0.3333, 0.2497], ["Si", 0.5264, 0.5633, 0.8049], ["O", 0.1255, 0.5356, 0.7904], ["O", 0.2569, 0.2468, 0.8567], ["O", 0.5123, 0.5227, 0.617], ["Ca", 0.9177, 0.9103, 0.7354], ["Si", 0.933, 0.332, 0.7141], ["O", 0.1177, 0.665, 0.9003], ["O", 0.4854, 0.9886, 0.9639], ["Si", 0.9717, 0.3985, 0.7814], ["O", 0.1271, 0.309, 0.6184], ["O", 0.029, 0.9397, 0.8313], ["O", 0.847, 0.4472, 0.7854], ["O", 0.3896, 0.6422, 0.6845], ["O", 0.1555, 0.6886, 0.7141], ["Ca", 0.4853, 0.8163, 0.8561], ["O", 0.0581, 0.9948, 0.7757], ["O", 0.5925, 0.6832, 0.7261], ["O", 0.5656, 0.5322, 0.6829], ["O", 0.0087, 0.0261, 0.6157], ["Ca", 0.1078, 0.3358, 0.8474], ["O", 0.8056, 0.302, 0.9203], ["O", 0.9724, 0.4887, 0.9632], ["O", 0.8555, 0.4187, 0.7067], ["O", 0.907, 0.5373, 0.8624], ["O", 0.2482, 0.9019, 0.6803], ["O", 0.452, 0.8071, 0.7447], ["O", 0.0897, 0.3773, 0.6975], ["Ca", 0.5556, 0.7211, 0.6456], ["O", 0.4759, 0.1599, 0.6609], ["Ca", 0.4299, 0.874, 0.6985], ["Si", 0.9535, 0.633, 0.8908], ["O", 0.6498, 0.6781, 0.9215], ["O", 0.1451, 0.8195, 0.617], ["O", 0.332, 0.6641, 0.9643], ["Si", 0.7815, 0.06, 0.8749], ["O", 0.4785, 0.6187, 0.7767], ["O", 0.8492, 0.1663, 0.6128], ["Ca", 0.8895, 0.8709, 0.92], ["O", 0.1629, 0.4344, 0.9013], ["O", 0.8552, 0.5611, 0.9198], ["O", 0.6243, 0.0409, 0.8847], ["O", 0.6894, 0.3646, 0.9638], ["O", 0.6535, 0.9222, 0.6793], ["Si", 0.7785, 0.0862, 0.676], ["Ca", 0.1532, 0.2333, 0.7716], ["Ca", 0.1792, 0.5155, 0.6529], ["O", 0.3138, 0.1513, 0.9662], ["O", 0.0271, 0.6522, 0.6627], ["Ca", 0.7783, 0.5703, 0.7057], ["O", 0.1131, 0.1732, 0.727], ["O", 0.8604, 0.0515, 0.9047], ["O", 0.9761, 0.7992, 0.7009], ["O", 0.8112, 0.6801, 0.967], ["O", 0.5104, 0.9763, 0.8169], ["O", 0.3888, 0.1464, 0.825], ["Ca", 0.7404, 0.0261, 0.8057], ["O", 0.1822, 0.3437, 0.964], ["Si", 0.6617, 0.6711, 0.9544], ["Si", 0.0068, 0.6675, 0.6292], ["Si", 0.5674, 0.7608, 0.7544], ["O", 0.2498, 0.2699, 0.6749], ["Si", 0.8287, 0.4292, 0.9416], ["O", 0.9932, 0.3645, 0.7479], ["O", 0.8608, 0.6641, 0.6176], ["Si", 0.8209, 0.5882, 0.7811], ["O", 0.952, 0.2557, 0.7982], ["O", 0.5211, 0.0219, 0.6176], ["O", 0.6777, 0.5572, 0.7999], ["O", 0.2249, 0.899, 0.8008], ["O", 0.3346, 0.4393, 0.7216], ["Si", 0.4069, 0.2966, 0.8394], ["Ca", 0.2189, 0.0472, 0.6525], ["O", 0.8319, 0.1571, 0.7081], ["Si", 0.5908, 0.1632, 0.639], ["Ca", 0.6677, 0.0564, 0.9328], ["Ca", 0.1701, 0.0058, 0.87], ["O", 0.6537, 0.3097, 0.6178], ["O", 0.3964, 0.3933, 0.8114], ["Ca", 0.2344, 0.6042, 0.7456], ["O", 0.7017, 0.8594, 0.615], ["O", 0.5541, 0.3716, 0.8569], ["Ca", 0.3036, 0.8122, 0.9353], ["O", 0.0105, 0.5246, 0.6164], ["O", 0.3338, 0.6628, 0.6191], ["Si", 0.3665, 0.9843, 0.8232], ["O", 0.1647, 0.8636, 0.9661], ["O", 0.9519, 0.7209, 0.8005], ["O", 0.9513, 0.7807, 0.8841], ["O", 0.8741, 0.2168, 0.8599], ["Si", 0.1929, 0.2999, 0.7039], ["O", 0.2226, 0.5842, 0.8543], ["O", 0.7252, 0.1811, 0.6584], ["Si", 0.1026, 0.7656, 0.6918], ["Ca", 0.7169, 0.3061, 0.871], ["Si", 0.9777, 0.1522, 0.6278], ["Ca", 0.4668, 0.3579, 0.6489], ["Si", 0.1714, 0.0135, 0.9528], ["O", 0.3291, 0.1823, 0.6157], ["Ca", 0.1088, 0.6663, 0.8274], ["O", 0.7195, 0.8827, 0.7675], ["O", 0.8238, 0.647, 0.7506], ["O", 0.0209, 0.0037, 0.9656], ["Si", 0.0692, 0.9016, 0.801], ["Si", 0.4703, 0.574, 0.7029], ["O", 0.1587, 0.9994, 0.9196], ["Ca", 0.3619, 0.5181, 0.9319], ["O", 0.2936, 0.8934, 0.8524], ["O", 0.5575, 0.6687, 0.8312], ["O", 0.67, 0.8207, 0.9672], ["O", 0.9351, 0.1203, 0.6609], ["Ca", 0.0031, 0.2665, 0.9308], ["O", 0.5201, 0.5258, 0.9674], ["O", 0.8384, 0.1561, 0.9658], ["Ca", 0.794, 0.7392, 0.844], ["O", 0.3744, 0.7048, 0.9016], ["O", 0.7493, 0.931, 0.8525], ["Si", 0.2166, 0.5934, 0.8882]]}, "structure_after_r2scan": {"lattice_angstrom": [[9.228, 5.328, 0.0], [-9.228, 5.328, 0.0], [0.0, 0.0, 47.14]], "sites_fractional": [["Si", 0.0003, 0.5001, 0.58], ["Si", 0.1663, 0.8327, 0.5809], ["Si", 0.9996, 0.0005, 0.5798], ["Si", 0.162, 0.3289, 0.582], ["Si", 0.3334, 0.6647, 0.5841], ["Si", 0.3313, 0.168, 0.5814], ["Si", 0.5015, 0.5025, 0.5827], ["Si", 0.6722, 0.8368, 0.5818], ["Si", 0.5019, 0.999, 0.582], ["Si", 0.6622, 0.327, 0.5822], ["Si", 0.8327, 0.6648, 0.5819], ["Si", 0.8327, 0.1643, 0.5784], ["C", 0.168, 0.6671, 0.5683], ["C", 0.3335, 0.9993, 0.569], ["C", 0.1653, 0.1669, 0.5674], ["C", 0.3304, 0.497, 0.5696], ["C", 0.4994, 0.8315, 0.5693], ["C", 0.5005, 0.334, 0.5686], ["C", 0.6687, 0.6669, 0.5685], ["C", 0.8352, 0.0002, 0.5661], ["C", 0.6658, 0.165, 0.5676], ["C", 0.8303, 0.4963, 0.5688], ["C", 0.9992, 0.8326, 0.5684], ["C", 0.0004, 0.3349, 0.5676], ["Si", 0.1678, 0.6671, 0.5282], ["Si", 0.3333, 0.9994, 0.5284], ["Si", 0.1666, 0.1674, 0.5278], ["Si", 0.3324, 0.499, 0.5289], ["Si", 0.4994, 0.8326, 0.5288], ["Si", 0.5003, 0.3338, 0.5285], ["Si", 0.6673, 0.6665, 0.5284], ["Si", 0.8334, 0.9995, 0.5272], ["Si", 0.666, 0.1662, 0.5278], ["Si", 0.8318, 0.4989, 0.5283], ["Si", 0.9994, 0.8332, 0.528], ["Si", 0.0008, 0.3341, 0.5276], ["C", 0.1667, 0.5, 0.5147], ["C", 0.3333, 0.8333, 0.5147], ["C", 0.1667, 1.0, 0.5147], ["C", 0.3333, 0.3333, 0.5147], ["C", 0.5, 0.6667, 0.5147], ["C", 0.5, 0.1667, 0.5147], ["C", 0.6667, 0.5, 0.5147], ["C", 0.8333, 0.8333, 0.5147], ["C", 0.6667, 1.0, 0.5147], ["C", 0.8333, 0.3333, 0.5147], ["C", 0.0, 0.6667, 0.5147], ["C", 0.0, 0.1667, 0.5147], ["Si", 0.1667, 0.5, 0.4745], ["Si", 0.3333, 0.8333, 0.4745], ["Si", 0.1667, 1.0, 0.4745], ["Si", 0.3333, 0.3333, 0.4745], ["Si", 0.5, 0.6667, 0.4745], ["Si", 0.5, 0.1667, 0.4745], ["Si", 0.6667, 0.5, 0.4745], ["Si", 0.8333, 0.8333, 0.4745], ["Si", 0.6667, 1.0, 0.4745], ["Si", 0.8333, 0.3333, 0.4745], ["Si", 0.0, 0.6667, 0.4745], ["Si", 0.0, 0.1667, 0.4745], ["C", 0.1667, 0.6667, 0.4611], ["C", 0.3333, 0.0, 0.4611], ["C", 0.1667, 0.1667, 0.4611], ["C", 0.3333, 0.5, 0.4611], ["C", 0.5, 0.8333, 0.4611], ["C", 0.5, 0.3333, 0.4611], ["C", 0.6667, 0.6667, 0.4611], ["C", 0.8333, 0.0, 0.4611], ["C", 0.6667, 0.1667, 0.4611], ["C", 0.8333, 0.5, 0.4611], ["C", 0.0, 0.8333, 0.4611], ["C", 0.0, 0.3333, 0.4611], ["Si", 0.1667, 0.6667, 0.4211], ["Si", 0.3333, 0.0, 0.4211], ["Si", 0.1667, 0.1667, 0.4211], ["Si", 0.3333, 0.5, 0.4211], ["Si", 0.5, 0.8333, 0.4211], ["Si", 0.5, 0.3333, 0.4211], ["Si", 0.6667, 0.6667, 0.4211], ["Si", 0.8333, 0.0, 0.4211], ["Si", 0.6667, 0.1667, 0.4211], ["Si", 0.8333, 0.5, 0.4211], ["Si", 0.0, 0.8333, 0.4211], ["Si", 0.0, 0.3333, 0.4211], ["C", 1.0, 0.5, 0.4079], ["C", 0.1667, 0.8333, 0.4079], ["C", 0.0, 0.0, 0.4079], ["C", 0.1667, 0.3333, 0.4079], ["C", 0.3333, 0.6667, 0.4079], ["C", 0.3333, 0.1667, 0.4079], ["C", 0.5, 0.5, 0.4079], ["C", 0.6667, 0.8333, 0.4079], ["C", 0.5, 1.0, 0.4079], ["C", 0.6667, 0.3333, 0.4079], ["C", 0.8333, 0.6667, 0.4079], ["C", 0.8333, 0.1667, 0.4079], ["Si", 1.0, 0.5, 0.3677], ["Si", 0.1667, 0.8333, 0.3677], ["Si", 0.0, 0.0, 0.3677], ["Si", 0.1667, 0.3333, 0.3677], ["Si", 0.3333, 0.6667, 0.3677], ["Si", 0.3333, 0.1667, 0.3677], ["Si", 0.5, 0.5, 0.3677], ["Si", 0.6667, 0.8333, 0.3677], ["Si", 0.5, 1.0, 0.3677], ["Si", 0.6667, 0.3333, 0.3677], ["Si", 0.8333, 0.6667, 0.3677], ["Si", 0.8333, 0.1667, 0.3677], ["C", 0.1667, 0.6667, 0.3543], ["C", 0.3333, 0.0, 0.3543], ["C", 0.1667, 0.1667, 0.3543], ["C", 0.3333, 0.5, 0.3543], ["C", 0.5, 0.8333, 0.3543], ["C", 0.5, 0.3333, 0.3543], ["C", 0.6667, 0.6667, 0.3543], ["C", 0.8333, 0.0, 0.3543], ["C", 0.6667, 0.1667, 0.3543], ["C", 0.8333, 0.5, 0.3543], ["C", 0.0, 0.8333, 0.3543], ["C", 0.0, 0.3333, 0.3543], ["H", 0.1667, 0.6667, 0.3316], ["H", 0.3333, 0.0, 0.3316], ["H", 0.1667, 0.1667, 0.3316], ["H", 0.3333, 0.5, 0.3316], ["H", 0.5, 0.8333, 0.3316], ["H", 0.5, 0.3333, 0.3316], ["H", 0.6667, 0.6667, 0.3316], ["H", 0.8333, 0.0, 0.3316], ["H", 0.6667, 0.1667, 0.3316], ["H", 0.8333, 0.5, 0.3316], ["H", 0.0, 0.8333, 0.3316], ["H", 0.0, 0.3333, 0.3316], ["Si", 0.9953, 0.4964, 0.9985], ["Si", 0.1662, 0.8355, 0.0015], ["Si", 0.0016, 0.002, 0.0008], ["Si", 0.169, 0.3351, 0.9982], ["Si", 0.3333, 0.6658, 0.9985], ["Si", 0.3321, 0.1658, 0.0009], ["Si", 0.4997, 0.5014, 0.0023], ["Si", 0.6657, 0.8339, 0.0019], ["Si", 0.4978, 0.9982, 0.998], ["Si", 0.6696, 0.3362, 0.9987], ["Si", 0.8315, 0.6694, 0.0016], ["Si", 0.8344, 0.1649, 0.9994], ["C", 0.1641, 0.6654, 0.0115], ["C", 0.3341, 0.0004, 0.0137], ["C", 0.1668, 0.1684, 0.0135], ["C", 0.3329, 0.5004, 0.0133], ["C", 0.4987, 0.8336, 0.013], ["C", 0.5008, 0.333, 0.0122], ["C", 0.6658, 0.6673, 0.0151], ["C", 0.8343, 0.9992, 0.0135], ["C", 0.6661, 0.1672, 0.0118], ["C", 0.8334, 0.5022, 0.0129], ["C", 0.9992, 0.8341, 0.0138], ["C", 0.0009, 0.3342, 0.0124], ["Si", 0.166, 0.6659, 0.0528], ["Si", 0.334, 0.0001, 0.0535], ["Si", 0.1664, 0.1672, 0.0534], ["Si", 0.3328, 0.5001, 0.0533], ["Si", 0.4994, 0.8333, 0.0531], ["Si", 0.5001, 0.3326, 0.0533], ["Si", 0.6664, 0.6668, 0.0544], ["Si", 0.8338, 0.0, 0.0536], ["Si", 0.6663, 0.1666, 0.0526], ["Si", 0.8335, 0.5, 0.0533], ["Si", 0.9997, 0.8334, 0.0538], ["Si", 0.0004, 0.3337, 0.0527], ["C", 0.1667, 0.5, 0.0667], ["C", 0.3333, 0.8333, 0.0667], ["C", 0.1667, 1.0, 0.0667], ["C", 0.3333, 0.3333, 0.0667], ["C", 0.5, 0.6667, 0.0667], ["C", 0.5, 0.1667, 0.0667], ["C", 0.6667, 0.5, 0.0667], ["C", 0.8333, 0.8333, 0.0667], ["C", 0.6667, 1.0, 0.0667], ["C", 0.8333, 0.3333, 0.0667], ["C", 0.0, 0.6667, 0.0667], ["C", 0.0, 0.1667, 0.0667], ["Si", 0.1667, 0.5, 0.1068], ["Si", 0.3333, 0.8333, 0.1068], ["Si", 0.1667, 1.0, 0.1068], ["Si", 0.3333, 0.3333, 0.1068], ["Si", 0.5, 0.6667, 0.1068], ["Si", 0.5, 0.1667, 0.1068], ["Si", 0.6667, 0.5, 0.1068], ["Si", 0.8333, 0.8333, 0.1068], ["Si", 0.6667, 1.0, 0.1068], ["Si", 0.8333, 0.3333, 0.1068], ["Si", 0.0, 0.6667, 0.1068], ["Si", 0.0, 0.1667, 0.1068], ["C", 0.1667, 0.6667, 0.1202], ["C", 0.3333, 0.0, 0.1202], ["C", 0.1667, 0.1667, 0.1202], ["C", 0.3333, 0.5, 0.1202], ["C", 0.5, 0.8333, 0.1202], ["C", 0.5, 0.3333, 0.1202], ["C", 0.6667, 0.6667, 0.1202], ["C", 0.8333, 0.0, 0.1202], ["C", 0.6667, 0.1667, 0.1202], ["C", 0.8333, 0.5, 0.1202], ["C", 0.0, 0.8333, 0.1202], ["C", 0.0, 0.3333, 0.1202], ["Si", 0.1667, 0.6667, 0.1602], ["Si", 0.3333, 0.0, 0.1602], ["Si", 0.1667, 0.1667, 0.1602], ["Si", 0.3333, 0.5, 0.1602], ["Si", 0.5, 0.8333, 0.1602], ["Si", 0.5, 0.3333, 0.1602], ["Si", 0.6667, 0.6667, 0.1602], ["Si", 0.8333, 0.0, 0.1602], ["Si", 0.6667, 0.1667, 0.1602], ["Si", 0.8333, 0.5, 0.1602], ["Si", 0.0, 0.8333, 0.1602], ["Si", 0.0, 0.3333, 0.1602], ["C", 1.0, 0.5, 0.1735], ["C", 0.1667, 0.8333, 0.1735], ["C", 0.0, 0.0, 0.1735], ["C", 0.1667, 0.3333, 0.1735], ["C", 0.3333, 0.6667, 0.1735], ["C", 0.3333, 0.1667, 0.1735], ["C", 0.5, 0.5, 0.1735], ["C", 0.6667, 0.8333, 0.1735], ["C", 0.5, 1.0, 0.1735], ["C", 0.6667, 0.3333, 0.1735], ["C", 0.8333, 0.6667, 0.1735], ["C", 0.8333, 0.1667, 0.1735], ["Si", 1.0, 0.5, 0.2137], ["Si", 0.1667, 0.8333, 0.2137], ["Si", 0.0, 0.0, 0.2137], ["Si", 0.1667, 0.3333, 0.2137], ["Si", 0.3333, 0.6667, 0.2137], ["Si", 0.3333, 0.1667, 0.2137], ["Si", 0.5, 0.5, 0.2137], ["Si", 0.6667, 0.8333, 0.2137], ["Si", 0.5, 1.0, 0.2137], ["Si", 0.6667, 0.3333, 0.2137], ["Si", 0.8333, 0.6667, 0.2137], ["Si", 0.8333, 0.1667, 0.2137], ["C", 0.1667, 0.6667, 0.227], ["C", 0.3333, 0.0, 0.227], ["C", 0.1667, 0.1667, 0.227], ["C", 0.3333, 0.5, 0.227], ["C", 0.5, 0.8333, 0.227], ["C", 0.5, 0.3333, 0.227], ["C", 0.6667, 0.6667, 0.227], ["C", 0.8333, 0.0, 0.227], ["C", 0.6667, 0.1667, 0.227], ["C", 0.8333, 0.5, 0.227], ["C", 0.0, 0.8333, 0.227], ["C", 0.0, 0.3333, 0.227], ["H", 0.1667, 0.6667, 0.2497], ["H", 0.3333, 0.0, 0.2497], ["H", 0.1667, 0.1667, 0.2497], ["H", 0.3333, 0.5, 0.2497], ["H", 0.5, 0.8333, 0.2497], ["H", 0.5, 0.3333, 0.2497], ["H", 0.6667, 0.6667, 0.2497], ["H", 0.8333, 0.0, 0.2497], ["H", 0.6667, 0.1667, 0.2497], ["H", 0.8333, 0.5, 0.2497], ["H", 0.0, 0.8333, 0.2497], ["H", 0.0, 0.3333, 0.2497], ["Si", 0.5246, 0.5427, 0.8067], ["O", 0.101, 0.4895, 0.7921], ["O", 0.2529, 0.2154, 0.8576], ["O", 0.5083, 0.5165, 0.6166], ["Ca", 0.898, 0.8757, 0.7351], ["Si", 0.9216, 0.3135, 0.7125], ["O", 0.1137, 0.6498, 0.9004], ["O", 0.4861, 0.9849, 0.9636], ["Si", 0.9474, 0.3606, 0.7803], ["O", 0.1227, 0.3016, 0.6185], ["O", 0.0221, 0.895, 0.83], ["O", 0.8237, 0.4096, 0.7841], ["O", 0.3759, 0.6218, 0.6837], ["O", 0.1474, 0.6666, 0.714], ["Ca", 0.4862, 0.8033, 0.8571], ["O", 0.0479, 0.9614, 0.7745], ["O", 0.5745, 0.6544, 0.7255], ["O", 0.5492, 0.5102, 0.6818], ["O", 0.004, 0.0191, 0.6153], ["Ca", 0.1224, 0.3239, 0.8514], ["O", 0.8057, 0.2884, 0.9208], ["O", 0.9709, 0.4814, 0.9631], ["O", 0.8492, 0.4037, 0.7041], ["O", 0.9036, 0.5228, 0.8625], ["O", 0.2369, 0.8905, 0.6836], ["O", 0.4346, 0.7721, 0.7464], ["O", 0.0749, 0.3532, 0.6955], ["Ca", 0.5456, 0.7111, 0.6447], ["O", 0.4689, 0.151, 0.6601], ["Ca", 0.4143, 0.8487, 0.7004], ["Si", 0.9492, 0.6164, 0.8911], ["O", 0.6511, 0.6757, 0.9212], ["O", 0.143, 0.8142, 0.6167], ["O", 0.3299, 0.661, 0.9643], ["Si", 0.7895, 0.0465, 0.875], ["O", 0.4735, 0.5866, 0.7775], ["O", 0.8476, 0.162, 0.6127], ["Ca", 0.8954, 0.8579, 0.9214], ["O", 0.1651, 0.4225, 0.9012], ["O", 0.8491, 0.5447, 0.9197], ["O", 0.632, 0.0278, 0.8846], ["O", 0.6869, 0.3573, 0.9637], ["O", 0.637, 0.9056, 0.6789], ["Si", 0.7643, 0.0688, 0.6755], ["Ca", 0.1175, 0.1956, 0.7697], ["Ca", 0.1698, 0.5055, 0.6517], ["O", 0.3154, 0.1487, 0.9658], ["O", 0.0291, 0.6458, 0.662], ["Ca", 0.7541, 0.5389, 0.7052], ["O", 0.0914, 0.1451, 0.7252], ["O", 0.8669, 0.0371, 0.9049], ["O", 0.9566, 0.7654, 0.702], ["O", 0.8119, 0.6798, 0.9664], ["O", 0.5028, 0.95, 0.8165], ["O", 0.3772, 0.1199, 0.8228], ["Ca", 0.7241, 0.9888, 0.8044], ["O", 0.1814, 0.3399, 0.964], ["Si", 0.6607, 0.6683, 0.9542], ["Si", 0.0045, 0.662, 0.6288], ["Si", 0.5522, 0.7263, 0.7548], ["O", 0.2339, 0.2435, 0.6737], ["Si", 0.826, 0.4155, 0.942], ["O", 0.9821, 0.3472, 0.7463], ["O", 0.8597, 0.6603, 0.6173], ["Si", 0.807, 0.5563, 0.7808], ["O", 0.9179, 0.2077, 0.7934], ["O", 0.515, 0.0157, 0.6168], ["O", 0.6801, 0.5424, 0.803], ["O", 0.2225, 0.8699, 0.7992], ["O", 0.3161, 0.4128, 0.7202], ["Si", 0.4027, 0.2664, 0.8401], ["Ca", 0.2186, 0.03, 0.6517], ["O", 0.8154, 0.1389, 0.7077], ["Si", 0.585, 0.1555, 0.6384], ["Ca", 0.6692, 0.0358, 0.9335], ["Ca", 0.1626, 0.9772, 0.8695], ["O", 0.6494, 0.303, 0.6175], ["O", 0.3983, 0.3752, 0.8145], ["Ca", 0.2139, 0.5772, 0.7468], ["O", 0.6949, 0.8526, 0.615], ["O", 0.5483, 0.3322, 0.8578], ["Ca", 0.3016, 0.8079, 0.9355], ["O", 0.0076, 0.5197, 0.6157], ["O", 0.3282, 0.6558, 0.6186], ["Si", 0.3593, 0.959, 0.8223], ["O", 0.1648, 0.8591, 0.9662], ["O", 0.9565, 0.6869, 0.7958], ["O", 0.9475, 0.7646, 0.8848], ["O", 0.8856, 0.2052, 0.8608], ["Si", 0.1752, 0.2734, 0.7024], ["O", 0.2259, 0.5718, 0.8549], ["O", 0.7163, 0.1673, 0.6578], ["Si", 0.0917, 0.746, 0.6928], ["Ca", 0.7205, 0.2862, 0.8723], ["Si", 0.9727, 0.1435, 0.628], ["Ca", 0.4526, 0.3441, 0.6471], ["Si", 0.1744, 0.0093, 0.9527], ["O", 0.3215, 0.1705, 0.615], ["Ca", 0.1008, 0.6386, 0.8273], ["O", 0.7067, 0.8503, 0.7665], ["O", 0.7904, 0.6052, 0.7505], ["O", 0.0239, 0.0017, 0.965], ["Si", 0.064, 0.8668, 0.7988], ["Si", 0.4521, 0.5486, 0.702], ["O", 0.1629, 0.9885, 0.9195], ["Ca", 0.3576, 0.5111, 0.9336], ["O", 0.2883, 0.8715, 0.8518], ["O", 0.5559, 0.6558, 0.8317], ["O", 0.6677, 0.8178, 0.9667], ["O", 0.9205, 0.1015, 0.6605], ["Ca", 0.0031, 0.2531, 0.9312], ["O", 0.5206, 0.5228, 0.9671], ["O", 0.838, 0.1505, 0.9658], ["Ca", 0.7904, 0.721, 0.8453], ["O", 0.3724, 0.6967, 0.9024], ["O", 0.7548, 0.9179, 0.8524], ["Si", 0.2166, 0.5829, 0.8887]]}, "definitions": "The barrier for holes is the channel's valence edge less the insulator's, and that for electrons is the insulator's conduction edge less the channel's. By our own rule, the glass's valence edge passes over one filled level for every 20 anions, which in oxides usually puts it 0.2 to 0.7 eV under the highest, and with nitrogen can put it further. Its conduction edge passes over up to as many empty levels that are spread over fewer than ten atoms.", "run_times": ["r²SCAN and HSE06 on the channel's crystal (8 atoms): 8 s on 16 vCPUs (Intel Xeon).", "melt, quench and vibrations of the glass with PET-MAD, 6 runs (115 atoms): 2,171 to 2,565 s each on 4 vCPUs (AMD EPYC).", "r²SCAN relaxation of the glass in the DFT code, 6 runs (115 atoms): 167 to 772 s each on 16 vCPUs (AMD EPYC, Intel Xeon).", "levels of the glass in the DFT code, once with HSE06 and twice with dielectric-dependent PBE0, 6 runs (115 atoms): 275 to 864 s each on 16 vCPUs (AMD EPYC, Intel Xeon).", "melt and quench of the insulator on the channel with PET-MAD, 10 runs (285 atoms): 817 to 3,492 s each on 16 vCPUs (AMD EPYC, Intel Xeon).", "r²SCAN relaxation of the stack in the DFT code, 10 runs (381 atoms): 195 to 561 s each on 16 vCPUs (AMD EPYC, Intel Xeon)."]}